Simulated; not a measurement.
{"formula": "Zr6NbAu5", "space_group": "Cmmm", "property": "Bader charges", "method": {"name": "r²SCAN, with Bader's analysis of the density", "program": "our DFT code", "known_error": "In our tests on over 100 crystals, our DFT code's and VASP's mean charges of an element differed by 0.01 e in the median, and by about 0.3 e at most, in perchlorates, where our DFT code's match a calculation with all the electrons."}, "notes": ["Sites are numbered by element in the order of the structure's list, and are given only where an element's atoms differ by 0.05 e or more.", "A Bader charge is not an oxidation state: in a salt it's usually smaller, and in an alloy it also counts how the atoms share the space.", "Our own script averages the atoms' charges, and gives any maximum of the density on a bond between two like atoms of a non-metal or metalloid to those atoms.", "Electrons between the atoms, as in an electride, count as an atom's unless the density has a maximum there.", "The values leave out spin–orbit coupling."], "structure": {"cell": {"a": 4.946, "b": 14.782, "c": 6.536}, "sites": [["Zr", "4k", 0, 0, 0.2533], ["Zr", "8n", 0, 0.3334, 0.2445], ["Nb", "2b", 0.5, 0, 0], ["Au", "2c", 0.5, 0, 0.5], ["Au", "4i", 0, 0.1552, 0], ["Au", "4j", 0, 0.1682, 0.5]], "relaxed_in": "r²SCAN", "starting_structure": "a calculated one from the Alexandria database"}, "values": {"mean_charges_e": {"Zr": 1.44, "Nb": -0.47, "Au": -1.64}, "charges_of_unlike_sites_e": {"Au1": -1.7, "Au2": -1.73, "Au3": -1.52}, "mean_basin_volumes_Å3": {"Zr": 15.1, "Nb": 21.4, "Au": 25.4}}, "ground_state": {"method": "r²SCAN", "program": "our DFT code", "energy_above_hull_meV_per_atom": 80, "magnetic_order": "none"}, "run_times": {"this_property": ["Our DFT code, r²SCAN single point with Bader charges (12 atoms, 420 k-points): 14 s on 16 vCPUs (AMD EPYC)."]}}